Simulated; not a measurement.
{"material": "amorphous SiO₂/largely crystalline HfO₂ with an oxide layer of 50% Sm and 50% V", "family": "dipole layers between amorphous silica and largely crystalline hafnia", "design": {"dopant": "Sm", "codopant": "V", "share": 50}, "added_cations_1e14_per_cm2": {"Sm": 3.63, "V": 3.63}, "method": "Learned potentials made this structure. NEP89 quenched the two films, and PET-MAD relaxed them, and then, with every mass set to 25 u, melted the middle of the stack at 5000 K, held it at 3200 K for 4.5 ps, cooled it to 1400 K in 9 ps and then to 100 K, and relaxed it. r²SCAN in our DFT code at 500 eV (PAW, Γ point, dipole correction) then relaxed it for up to 12 steps, towards 0.12 eV/Å. Atoms tagged 0 stayed where the potentials put them, and those tagged 2 moved as one body. The undoped stacks' and crystalline oxides' values were calculated beforehand in our DFT code, with the same PAW files. A threshold shift is the vacuum step of a blank, which is the same stack with a layer of HfO₂, less this stack's. The learned potential is poor for open 4f shells, so it melted Y in place of Sm, and only the DFT relaxation tells the two apart. There Sm is trivalent, with its 4f electrons held in the core, so their levels are left out of the gap.", "check_against_measurements": "This method missed its check: for six elements, differences between mean shifts were 0.32 V off, where 0.25 was allowed and predicting no change gives 0.44. That supports a large change's direction, and not its size. The other quantities are unchecked. No measured shift was compared for Sm. No measured shift was compared for V.", "limits": "There is no silicon channel, gate metal or fixed charge, and the layer was put at the interface by hand. The potentials have no explicit long-range electrostatics. PET-MAD's energies favour large dipoles more than r²SCAN's do, so it probably exaggerates differences between layers. The slab's free faces can set its gap. The melt's height is fixed by an assumed volume for each oxide, which the added thickness mostly repeats.", "note": "This is one small glass. Its step scatters from glass to glass by 0.6 to 1.2 V, depending on the layer, so only the mean of many is a prediction. A state's shares are as our DFT code divides it among the atoms, and another division would give other shares.", "caution": "Some of these results are doubtful; see the notes after them.", "zero_of_the_shifts": "The blank only adds HfO₂ to HfO₂, which should shift nothing, yet its vacuum step lies 0.26 ± 0.05 V from that of the stack with no layer, for an unknown cause. So the zero of these shifts is unsure by about that much, and those from the blank were mostly more negative than the measured ones. This layer's mean shift is negative from the blank and positive from the stack with no layer, so the calculation doesn't show which way it moves a threshold.", "threshold_shift_of_all_cells_V": {"mean": -0.241, "standard_error": 0.066, "cells": 127, "mean_from_the_stack_with_no_layer": 0.026}, "r2SCAN": {"vacuum_step_hafnia_less_silica_eV": -1.264, "slab_gap_eV": 2.613, "highest_filled_state_shares": {"Si": 0.0, "O": 0.95, "Hf": 0.05, "V": 0.0, "Sm": 0.0}, "lowest_empty_state_shares": {"Si": 0.0, "O": 0.25, "Hf": 0.0, "V": 0.72, "Sm": 0.02}, "threshold_shift_V": -0.758, "largest_force_left_eV_per_angstrom": 0.171, "dopants": {"Sm": {"effective_coordination_number": 5.07, "oxygen_bond_angstrom": 2.31, "share_of_its_oxygens_on_Si": 0.56, "share_of_its_oxygens_on_Hf": 0.22}, "V": {"effective_coordination_number": 3.54, "oxygen_bond_angstrom": 1.698, "share_of_its_oxygens_on_Si": 0.27, "share_of_its_oxygens_on_Hf": 0.33}}, "Si_O_Si_bridges": 42, "oxygens_on_one_Si": 12, "O_O_bonds": 0}, "structure_from_the_learned_potentials": {"cell_angstrom": [10.5, 10.5, 30.0], "elements": "Si O Si O Si O Si Si O O O Si O Si O O O Si O O O O Si O Si O O O O Si O O O O O O Si Si Si Si Si O O O O O Si O O O O O O O O O Si O O O Si Si O O O Si O Si O O Si Si O O Hf Hf O O Hf O Hf O O O O Hf Hf O Hf O Hf O O Hf O O O O O Hf O Hf O O O O Hf O O O O Hf O O Hf O O Hf Hf O O Hf O Hf Hf O Hf O O O Hf O O O Hf O O O O O O Hf Hf O V Sm O O O O O V O O Sm O O O O Sm V V Sm O O O O O", "tags": "010100001111110111111101100110010010111010000111100000100001010011010010121221122121122112221112211121211111221211112211122212121221221222121222111111111111111111111111", "positions_angstrom": [[3.743, 9.258, 7.467], [8.2, 2.042, 14.641], [0.996, 9.025, 6.625], [3.687, 1.446, 10.855], [5.669, 6.847, 7.633], [3.729, 0.395, 7.68], [1.188, 6.043, 6.306], [9.689, 3.949, 6.074], [9.027, 9.025, 13.277], [2.256, 7.315, 12.923], [8.281, 3.048, 10.205], [8.694, 1.514, 9.563], [1.386, 7.566, 10.451], [1.563, 3.921, 10.873], [6.398, 7.084, 9.058], [7.668, 6.84, 13.491], [9.027, 9.504, 18.638], [9.026, 10.274, 17.196], [0.327, 4.329, 9.927], [9.096, 0.822, 10.949], [5.176, 4.342, 17.013], [1.229, 2.374, 11.409], [3.985, 4.706, 6.427], [10.446, 0.432, 14.22], [2.256, 0.96, 11.432], [5.349, 4.508, 5.502], [6.988, 3.467, 7.335], [5.622, 3.262, 11.051], [2.363, 0.654, 12.976], [10.188, 5.199, 8.74], [9.614, 4.097, 7.702], [0.704, 8.322, 14.628], [8.946, 6.193, 9.025], [3.477, 3.138, 6.666], [1.534, 5.147, 11.92], [4.702, 2.614, 8.747], [7.158, 3.226, 14.307], [8.683, 7.605, 12.515], [4.288, 2.816, 10.263], [4.295, 1.884, 7.363], [7.152, 3.769, 11.121], [2.595, 9.152, 6.318], [4.532, 5.652, 7.678], [8.241, 4.316, 5.369], [0.747, 9.041, 8.236], [3.066, 3.896, 10.284], [1.185, 6.748, 11.848], [8.056, 7.782, 11.016], [10.131, 6.876, 12.269], [8.18, 1.117, 6.331], [0.695, 7.567, 5.959], [9.844, 1.242, 8.34], [0.072, 10.287, 6.137], [0.232, 5.026, 5.488], [1.725, 10.232, 10.483], [2.716, 5.594, 5.902], [6.854, 4.629, 6.184], [5.634, 1.477, 6.55], [7.288, 1.22, 8.742], [7.596, 3.5, 12.712], [9.772, 1.103, 6.689], [10.035, 9.402, 14.493], [5.046, 8.304, 7.13], [3.22, 8.6, 8.86], [7.203, 5.334, 10.825], [7.663, 6.618, 9.953], [6.85, 6.189, 6.694], [1.747, 8.88, 9.539], [0.929, 5.877, 7.917], [10.278, 2.436, 5.89], [1.993, 7.361, 14.516], [7.044, 1.832, 7.246], [6.358, 9.918, 18.93], [3.017, 2.992, 22.618], [5.253, 1.226, 19.238], [1.768, 6.484, 24.204], [5.872, 4.739, 24.628], [9.412, 8.26, 20.896], [2.612, 10.038, 20.557], [0.622, 4.735, 24.631], [1.769, 2.986, 24.204], [1.74, 8.368, 17.57], [8.266, 2.986, 22.619], [6.841, 1.204, 20.636], [1.368, 3.028, 18.961], [9.68, 8.234, 23.1], [7.018, 2.987, 24.205], [3.189, 8.097, 15.294], [2.776, 3.03, 20.543], [0.624, 8.235, 24.625], [4.431, 8.238, 23.1], [5.546, 9.988, 22.815], [4.16, 1.256, 20.999], [5.371, 4.727, 19.164], [9.744, 5.78, 14.861], [0.624, 1.237, 24.627], [8.266, 6.49, 22.618], [9.36, 1.155, 20.837], [4.173, 4.752, 20.95], [5.353, 8.092, 19.273], [3.065, 4.74, 24.577], [8.013, 6.448, 20.432], [0.294, 6.483, 22.815], [4.094, 6.406, 18.992], [4.153, 8.25, 20.907], [1.639, 8.166, 20.732], [7.906, 9.91, 20.452], [7.056, 8.353, 16.429], [0.296, 2.987, 22.814], [3.015, 9.986, 22.617], [3.747, 10.274, 18.977], [9.681, 4.735, 23.101], [6.848, 4.702, 20.642], [9.4, 4.744, 20.925], [0.234, 1.414, 19.342], [1.629, 1.342, 20.857], [8.316, 1.24, 24.576], [1.767, 9.985, 24.202], [0.243, 8.105, 19.263], [1.337, 6.367, 18.987], [9.353, 6.45, 18.914], [9.681, 1.237, 23.101], [5.873, 1.237, 24.63], [7.017, 6.488, 24.203], [7.926, 2.966, 20.498], [3.066, 8.237, 24.575], [2.756, 6.425, 20.508], [3.065, 1.239, 24.57], [6.872, 8.186, 20.72], [8.312, 4.738, 24.573], [4.431, 4.738, 23.101], [1.602, 4.716, 20.805], [8.316, 8.237, 24.577], [8.265, 9.988, 22.619], [0.181, 4.744, 19.265], [5.545, 2.987, 22.816], [3.016, 6.487, 22.618], [5.874, 8.24, 24.627], [3.117, 2.989, 15.799], [0.292, 9.986, 22.815], [5.157, 1.51, 17.057], [4.433, 1.237, 23.099], [7.019, 9.987, 24.206], [5.545, 6.489, 22.813], [0.415, 4.748, 15.365], [1.842, 1.466, 14.847], [7.516, 4.326, 15.467], [5.587, 10.081, 15.119], [9.3, 3.042, 18.996], [10.402, 4.324, 16.95], [6.752, 2.958, 18.739], [3.014, 9.048, 16.79], [4.721, 8.742, 17.322], [0.429, 3.285, 14.378], [7.795, 6.494, 15.522], [5.586, 2.904, 14.558], [2.55, 0.076, 16.323], [7.597, 0.49, 16.89], [9.418, 9.263, 16.0], [9.52, 1.859, 12.821], [4.742, 2.944, 16.175], [6.146, 9.757, 16.559], [8.327, 2.716, 17.011], [6.591, 6.476, 18.855], [9.996, 1.085, 17.325], [1.8, 5.863, 15.169], [0.952, 10.058, 19.268], [4.156, 3.008, 19.089]]}, "structure_after_r2SCAN": {"cell_angstrom": [10.5, 10.5, 30.0], "elements": "Si O Si O Si O Si Si O O O Si O Si O O O Si O O O O Si O Si O O O O Si O O O O O O Si Si Si Si Si O O O O O Si O O O O O O O O O Si O O O Si Si O O O Si O Si O O Si Si O O Hf Hf O O Hf O Hf O O O O Hf Hf O Hf O Hf O O Hf O O O O O Hf O Hf O O O O Hf O O O O Hf O O Hf O O Hf Hf O O Hf O Hf Hf O Hf O O O Hf O O O Hf O O O O O O Hf Hf O V Sm O O O O O V O O Sm O O O O Sm V V Sm O O O O O", "tags": "010100001111110111111101100110010010111010000111100000100001010011010010121221122121122112221112211121211111221211112211122212121221221222121222111111111111111111111111", "positions_angstrom": [[3.743, 9.258, 7.467], [8.272, 1.874, 14.442], [0.996, 9.025, 6.625], [3.712, 1.337, 10.841], [5.669, 6.847, 7.633], [3.729, 0.395, 7.68], [1.188, 6.043, 6.306], [9.689, 3.949, 6.074], [9.18, 8.766, 13.341], [2.446, 7.2, 12.611], [8.391, 2.926, 10.247], [8.703, 1.418, 9.544], [1.314, 7.448, 10.33], [1.602, 3.839, 10.809], [6.398, 7.084, 9.058], [7.795, 6.594, 13.622], [9.603, 9.572, 18.527], [9.562, 10.168, 17.011], [0.38, 4.315, 9.878], [9.078, 0.578, 10.841], [5.553, 4.274, 16.837], [1.23, 2.274, 11.208], [3.985, 4.706, 6.427], [10.479, 0.25, 14.246], [2.26, 0.898, 11.403], [5.349, 4.508, 5.502], [6.988, 3.467, 7.335], [5.698, 3.08, 11.056], [2.223, 0.745, 12.972], [10.188, 5.199, 8.74], [9.614, 4.097, 7.702], [1.138, 8.314, 14.4], [8.946, 6.193, 9.025], [3.477, 3.138, 6.666], [1.552, 5.013, 11.9], [4.702, 2.614, 8.747], [7.313, 3.135, 14.193], [8.739, 7.364, 12.601], [4.335, 2.716, 10.283], [4.295, 1.884, 7.363], [7.203, 3.666, 11.079], [2.595, 9.152, 6.318], [4.532, 5.652, 7.678], [8.241, 4.316, 5.369], [0.747, 9.041, 8.236], [3.138, 3.82, 10.324], [1.221, 6.612, 11.73], [8.042, 7.596, 11.133], [10.199, 6.685, 12.255], [8.18, 1.117, 6.331], [0.695, 7.567, 5.959], [9.844, 1.242, 8.34], [0.072, 10.287, 6.137], [0.232, 5.026, 5.488], [1.728, 10.117, 10.533], [2.716, 5.594, 5.902], [6.854, 4.629, 6.184], [5.634, 1.477, 6.55], [7.288, 1.22, 8.742], [7.687, 3.508, 12.639], [9.772, 1.103, 6.689], [10.291, 9.173, 14.434], [5.046, 8.304, 7.13], [3.22, 8.6, 8.86], [7.152, 5.197, 10.669], [7.644, 6.557, 9.957], [6.85, 6.189, 6.694], [1.735, 8.812, 9.53], [0.929, 5.877, 7.917], [10.278, 2.436, 5.89], [2.339, 7.258, 14.214], [7.044, 1.832, 7.246], [6.935, 9.845, 18.709], [3.475, 2.85, 22.396], [5.792, 1.102, 19.071], [2.226, 6.341, 23.982], [6.33, 4.596, 24.406], [9.881, 8.119, 20.651], [3.128, 9.869, 20.349], [1.08, 4.592, 24.408], [2.227, 2.844, 23.982], [2.307, 8.137, 17.281], [8.724, 2.843, 22.396], [7.33, 1.112, 20.467], [1.842, 2.838, 18.759], [10.138, 8.092, 22.878], [7.476, 2.844, 23.982], [3.664, 7.882, 14.875], [3.256, 2.873, 20.309], [1.082, 8.092, 24.402], [4.889, 8.096, 22.878], [6.004, 9.845, 22.592], [4.625, 1.148, 20.773], [5.835, 4.638, 18.943], [9.994, 5.862, 15.029], [1.082, 1.094, 24.405], [8.724, 6.347, 22.395], [9.849, 0.992, 20.664], [4.642, 4.605, 20.707], [5.775, 8.09, 19.037], [3.523, 4.597, 24.354], [8.487, 6.357, 20.161], [0.752, 6.34, 22.592], [4.597, 6.334, 18.794], [4.615, 8.09, 20.722], [2.105, 8.027, 20.515], [8.392, 9.8, 20.258], [7.491, 8.521, 16.163], [0.754, 2.844, 22.592], [3.473, 9.843, 22.394], [4.45, 9.958, 18.906], [10.139, 4.592, 22.879], [7.322, 4.634, 20.384], [9.856, 4.618, 20.688], [0.72, 1.208, 19.167], [2.108, 1.169, 20.643], [8.774, 1.097, 24.354], [2.225, 9.842, 23.979], [0.77, 7.978, 19.02], [1.822, 6.221, 18.79], [9.836, 6.348, 18.661], [10.139, 1.094, 22.878], [6.331, 1.094, 24.407], [7.475, 6.345, 23.981], [8.412, 2.875, 20.288], [3.524, 8.094, 24.352], [3.239, 6.285, 20.295], [3.523, 1.096, 24.347], [7.319, 8.049, 20.437], [8.77, 4.595, 24.35], [4.889, 4.595, 22.879], [2.085, 4.558, 20.587], [8.774, 8.095, 24.354], [8.723, 9.846, 22.397], [0.674, 4.585, 19.064], [6.003, 2.844, 22.594], [3.474, 6.344, 22.395], [6.332, 8.097, 24.405], [3.399, 2.844, 15.895], [0.75, 9.843, 22.592], [5.659, 1.306, 16.891], [4.891, 1.094, 22.876], [7.477, 9.844, 23.983], [6.003, 6.346, 22.591], [0.688, 4.763, 15.27], [1.848, 1.368, 15.062], [7.812, 4.164, 15.345], [6.078, 10.168, 14.79], [9.801, 2.832, 18.824], [10.912, 4.257, 16.887], [7.224, 2.857, 18.545], [3.533, 8.79, 16.397], [5.197, 8.635, 16.99], [0.489, 3.28, 14.364], [7.931, 6.38, 15.797], [5.734, 2.85, 14.499], [3.134, -0.136, 16.058], [8.174, 0.426, 16.681], [9.928, 8.947, 16.026], [9.667, 1.649, 12.677], [5.035, 2.813, 16.148], [6.551, 9.894, 16.265], [8.799, 2.627, 16.76], [7.092, 6.37, 18.456], [10.641, 0.926, 17.007], [2.1, 5.774, 14.875], [1.579, 9.904, 18.961], [4.636, 2.862, 18.831]]}, "notes_on_the_results": {"known_limit": "Where our DFT code holds a lanthanide's 4f shell in the core, it uses pslibrary's PAW files with an added f projector. That projector was set by agreement with VASP, so a repeat in VASP isn't wholly independent. "}, "run_times": ["melt and quench of 2 cells with the learned potential PET-MAD, 64 runs (168 atoms): 2,203 to 5,305 s each on 4 vCPUs (AMD EPYC, Intel Xeon).", "r²SCAN relaxation in our DFT code, 128 runs (168 atoms): 153 to 782 s each on 16 vCPUs (AMD EPYC, Intel Xeon).", "HSE06 single point in our DFT code, 4 runs (168 atoms): 536 to 917 s each on 16 vCPUs (AMD EPYC)."]}